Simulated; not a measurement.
{"formula": "K3AlF6", "space_group": "I4/m", "property": "relaxed structure and ground state", "method": {"name": "r²SCAN+D4", "program": "dft", "in_general": "The crystal is relaxed with density functional theory in a plane-wave PAW code, using r²SCAN+D4, with spin. That is r²SCAN, a meta-GGA functional, with the D4 correction for dispersion forces. DFT starts from a learned potential's guess (PET-MAD or PET-OMat) where that lies near the starting structure, and from the starting structure too where the guess goes far. A few collinear magnetic orders are tried wherever a moment survives, and the relaxation keeps the starting symmetry unless such an order lowers it. All this is at 0 K, for perfectly ordered crystals, without zero-point energy, spin–orbit coupling or a Hubbard U. D4 adds an attraction between pairs of atoms, whose strength goes by their elements, their numbers of neighbours and their estimated charges, and a term for triples. For many elements the pairs' strength can change abruptly with the number of neighbours, which put steps of up to 40 meV per atom in the energies of their measured crystals as we scaled the cells. Such steps turned up with Be, Na, Mg, K, Ca, Cr, Mn, Fe, Co, Ni, Rb, Sr, Tc, Ru, Pd, In, Sn, Cs, Ba, Eu, Re, Os, Tl and Pb, though seldom with some of them. Smaller ones, of up to about 7 meV per atom, also turned up with some of the other elements, most often Mo and W.", "caveats": ["This is β-K₃AlF₆, which is stable only when hot. The form at room temperature is a far larger superstructure, with other rotations of the AlF₆ octahedra."]}, "notes": ["The dispersion term of r²SCAN+D4 can change abruptly with an atom's number of neighbours. As we scaled measured crystals' cells, this put steps of up to 12 meV per atom in the energies of some with K. We didn't check this crystal or its elements' references for such a step. One could make its cell and energy wrong."], "structure": {"cell": {"a": 13.223, "c": 8.549}, "sites": [["K", "2a", 0, 0, 0], ["K", "4d", 0, 0.5, 0.25], ["K", "8h", 0.2376, 0.411, 0], ["K", "16i", 0.1049, 0.2168, 0.2276], ["Al", "2b", 0, 0, 0.5], ["Al", "8h", 0.0923, 0.6956, 0], ["F", "4e", 0, 0, 0.2904], ["F", "8h", 0.0374, 0.352, 0], ["F", "8h", 0.0416, 0.8213, 0], ["F", "8h", 0.1401, 0.5699, 0], ["F", "8h", 0.2201, 0.748, 0], ["F", "8h", 0.376, 0.5619, 0], ["F", "16i", 0.0937, 0.6974, 0.2129]], "relaxed_in": "r²SCAN+D4", "starting_structure": "a calculated one from the Materials Project", "before_relaxation": {"space_group": "I4/m", "cell": {"a": 13.239, "c": 8.56}, "sites": [["K", "2a", 0, 0, 0], ["K", "4d", 0, 0.5, 0.25], ["K", "8h", 0.2368, 0.412, 0], ["K", "16i", 0.1064, 0.2148, 0.226], ["Al", "2b", 0, 0, 0.5], ["Al", "8h", 0.0927, 0.6957, 0], ["F", "4e", 0, 0, 0.2902], ["F", "8h", 0.0385, 0.3467, 0], ["F", "8h", 0.0479, 0.8236, 0], ["F", "8h", 0.1353, 0.5682, 0], ["F", "8h", 0.2222, 0.7432, 0], ["F", "8h", 0.3762, 0.5618, 0], ["F", "16i", 0.0942, 0.6976, 0.2126]]}}, "values": {"volume_Å3_per_atom": 14.95, "density_g_per_cm3": 2.87, "formation_energy_eV_per_atom": -3.454, "band_gap_eV": 7.66, "least_direct_gap_eV": 7.66, "magnetic_order": "none"}, "notes_on_the_results": {"notes": ["Relaxed K₃AlF₆: space group I4/m, 50 atoms in the primitive cell, 14.95 Å³ per atom, 2.87 g/cm³", "Neighbours: K1 has 6 F (4 at 2.43 and 2 at 2.48 Å) [KF₆ octahedron]. K2 has 12 F (4 at 2.91, 4 at 2.94 and 4 at 2.98 Å) [KF₁₂ cuboctahedron]. K3 has 7 F at 2.47 to 2.76 Å [distorted KF₇ pentagonal bipyramid]. K4 has 11 F at 2.69 to 3.23 Å. Al1 and Al2 have 6 F at 1.78 to 1.83 Å [AlF₆ octahedron]. F1 and F4 have 1 Al at 1.78 to 1.79 Å and 5 K (1 at 2.47 to 2.48 and 4 at 2.98 to 3.23 Å). F2 has 1 Al at 1.83 Å and 5 K (1 at 2.76, 2 at 2.79 and 2 at 2.94 Å). F3 has 1 Al at 1.79 Å and 5 K (1 at 2.43, 2 at 2.79 and 2 at 3.18 Å). F5 has 1 Al at 1.83 Å and 5 K (1 at 2.53, 2 at 2.75 and 2 at 3.12 Å). F6 has 1 Al at 1.83 Å and 4 K (3 at 2.69 and 1 at 2.71 Å). F7 has 1 Al at 1.82 Å and 5 K (1 at 2.51 and 4 at 2.83 to 3.08 Å). The shortest K–Al distance is 3.45 Å and K–K 3.52 Å.", "Formation energy: −3.454 eV per atom, from bcc K (space group Im-3m), fcc Al (space group Fm-3m) and F₂ molecules.", "Magnetism: no moments survive from a start with parallel spins.", "Band gap (r²SCAN+D4): 7.66 eV, direct, at Γ. The valence bands are as high at the zone-boundary point k = (1, 0, 0), to within 0.01 eV. Here k is in the reciprocal axes of the conventional cell."]}, "run_times": {"this_calculation": ["The learned potential PET-MAD, first guess at the structure, which DFT may not use (50 atoms): 13 s on 4 vCPUs (Intel Xeon).", "r²SCAN+D4 single point, 2 runs (50 atoms): 10 s (48 k-points) and 19 s (3×3×3 k-mesh, spin-polarised) on 16 vCPUs.", "r²SCAN+D4 relaxation (50 atoms, 3×3×3 k-mesh, 5 steps): 13 s on 16 vCPUs (AMD EPYC).", "r²SCAN+D4 single point with band energies, 2 runs (50 atoms, 3×3×3 k-mesh): 14 s (bands at 16 k-points) and 23 s (bands at 26 k-points) on 16 vCPUs.", "Together these used 22 vCPU-minutes."]}}